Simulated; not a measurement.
{"material": "amorphous SiO₂/largely crystalline HfO₂ with an oxide layer of 50% La and 50% U", "family": "dipole layers between amorphous silica and largely crystalline hafnia", "design": {"dopant": "U", "codopant": "La", "share": 50}, "added_cations_1e14_per_cm2": {"La": 3.63, "U": 3.63}, "method": "Learned potentials made this structure. NEP89 quenched the two films, and PET-MAD relaxed them, and then, with every mass set to 25 u, melted the middle of the stack at 5000 K, held it at 3200 K for 4.5 ps, cooled it to 1400 K in 9 ps and then to 100 K, and relaxed it. r²SCAN at 500 eV (PAW, Γ point, dipole correction) then relaxed it for up to 12 steps, towards 0.12 eV/Å. Atoms tagged 0 stayed where the potentials put them, and those tagged 2 moved as one body. The undoped stacks' and crystalline oxides' values were calculated beforehand in the DFT code, with the same PAW files. A threshold shift is the vacuum step of a blank, which is the same stack with a layer of HfO₂, less this stack's.", "check_against_measurements": "This method missed its check: for six elements, differences between mean shifts were 0.32 V off, where 0.25 was allowed and predicting no change gives 0.44. That supports a large change's direction, and not its size. The other quantities are unchecked. No measured shift was compared for U.", "limits": "There is no silicon channel, gate metal or fixed charge, and the layer was put at the interface by hand. The potentials have no explicit long-range electrostatics. PET-MAD's energies favour large dipoles more than r²SCAN's do, so it probably exaggerates differences between layers. The slab's free faces can set its gap. The melt's height is fixed by an assumed volume for each oxide, which the added thickness mostly repeats.", "note": "This is one small glass. Its step scatters from glass to glass by 0.6 to 1.2 V, depending on the layer, so only the mean of many is a prediction. A state's shares are as the DFT code divides it among the atoms, and another division would give other shares.", "zero_of_the_shifts": "The blank only adds HfO₂ to HfO₂, which should shift nothing, yet its vacuum step lies 0.26 ± 0.05 V from that of the stack with no layer, for an unknown cause. So the zero of these shifts is unsure by about that much, and those from the blank were mostly more negative than the measured ones.", "threshold_shift_of_all_cells_V": {"mean": -0.339, "standard_error": 0.064, "cells": 125, "mean_from_the_stack_with_no_layer": -0.081}, "r2SCAN": {"vacuum_step_hafnia_less_silica_eV": 0.521, "slab_gap_eV": 1.21, "highest_filled_state_shares": {"O": 0.94, "Si": 0.0, "Hf": 0.05, "La": 0.0, "U": 0.0}, "lowest_empty_state_shares": {"O": 0.09, "Si": 0.0, "Hf": 0.0, "La": 0.0, "U": 0.91}, "threshold_shift_V": -1.903, "largest_force_left_eV_per_angstrom": 0.071, "dopants": {"La": {"effective_coordination_number": 4.98, "oxygen_bond_angstrom": 2.404, "share_of_its_oxygens_on_Si": 0.5, "share_of_its_oxygens_on_Hf": 0.4}, "U": {"effective_coordination_number": 5.11, "oxygen_bond_angstrom": 2.042, "share_of_its_oxygens_on_Si": 0.35, "share_of_its_oxygens_on_Hf": 0.45}}, "Si_O_Si_bridges": 40, "oxygens_on_one_Si": 16, "O_O_bonds": 0}, "structure_from_the_learned_potentials": {"cell_angstrom": [10.5, 10.5, 30.0], "elements": "O O O O O O O O Si O Si O O O Si O Si O O Si O Si O O Si Si Si O O O Si O O O Si O Si O O O Si O O O O O O O O Si Si Si Si O Si O O O O Si O O Si O Si O Si O O O Si Si Hf O O Hf Hf O O O O Hf O O O O O Hf O Hf O O O O Hf O O Hf O Hf O Hf O O O O O O Hf O O O O Hf Hf Hf O Hf O O Hf O O O Hf O Hf O O O Hf Hf O O Hf O Hf O O O Hf O Hf O O O O O O O La O O O U U O O O U O La O O O La O O La U", "tags": "00101010110110110010100000011110010101010110100010100010111100111010101121212222121221211112112121121212221122221211212211212212212211211112121111111111111111111111111111", "positions_angstrom": [[5.346, 7.885, 5.525], [6.791, 5.822, 5.926], [7.842, 9.998, 10.453], [0.037, 2.566, 6.741], [6.578, 1.282, 14.519], [3.437, 4.273, 8.16], [7.559, 6.07, 12.068], [1.665, 0.792, 5.773], [6.514, 9.427, 11.114], [8.167, 1.958, 10.078], [1.586, 2.216, 6.535], [7.1, 4.419, 9.824], [1.863, 9.811, 10.277], [2.336, 8.826, 7.272], [8.42, 0.531, 9.381], [2.063, 3.335, 10.278], [7.77, 0.373, 6.374], [4.191, 5.452, 5.902], [8.368, 3.648, 11.994], [1.474, 7.513, 7.748], [3.604, 4.627, 11.884], [8.383, 5.905, 6.195], [7.542, 0.557, 7.97], [5.347, 9.317, 7.722], [9.937, 8.491, 5.985], [5.214, 8.133, 8.836], [2.143, 9.734, 5.911], [8.02, 1.074, 17.177], [5.61, 2.414, 19.61], [2.419, 7.548, 11.823], [0.464, 0.058, 10.765], [5.153, 6.782, 7.921], [8.458, 3.424, 8.061], [3.544, 1.906, 11.981], [2.932, 2.97, 8.975], [5.973, 2.63, 11.429], [5.375, 6.476, 6.324], [0.28, 8.538, 14.362], [8.534, 5.994, 7.821], [3.893, 8.118, 9.761], [9.028, 3.075, 6.563], [6.32, 8.739, 18.948], [9.444, 5.233, 10.182], [8.937, 9.77, 6.075], [10.16, 5.375, 12.762], [9.098, 7.178, 5.449], [3.725, 9.862, 5.47], [1.899, 6.135, 6.968], [10.006, 0.166, 9.384], [8.52, 4.809, 8.931], [5.132, 9.364, 18.017], [2.922, 4.879, 6.729], [5.168, 9.394, 6.093], [10.449, 7.977, 7.44], [0.015, 9.905, 13.486], [0.84, 8.941, 5.206], [6.297, 8.128, 10.03], [0.435, 1.473, 11.494], [10.48, 9.472, 11.918], [2.668, 3.297, 11.84], [6.382, 10.398, 5.66], [2.355, 1.893, 7.922], [2.365, 8.257, 10.406], [4.287, 2.183, 9.52], [7.374, 3.097, 10.825], [8.192, 1.866, 5.866], [4.766, 1.607, 10.968], [2.261, 3.598, 5.938], [1.554, 7.314, 9.333], [8.988, 4.465, 5.711], [8.934, 5.233, 11.789], [9.758, 8.057, 15.569], [3.952, 2.322, 24.368], [0.648, 3.529, 17.966], [2.663, 4.075, 24.738], [5.202, 6.662, 19.36], [1.286, 4.074, 23.269], [0.164, 9.324, 22.972], [7.944, 5.817, 22.778], [7.938, 9.319, 22.777], [5.624, 10.481, 16.948], [3.948, 9.322, 24.369], [1.147, 0.464, 13.99], [5.417, 5.823, 22.971], [5.103, 7.572, 24.79], [7.03, 4.183, 21.227], [2.69, 9.322, 22.786], [6.753, 4.86, 17.107], [5.328, 0.073, 10.955], [4.715, 1.737, 17.832], [0.27, 4.96, 15.76], [7.908, 7.571, 24.73], [6.791, 0.462, 21.174], [4.924, 5.571, 17.662], [1.286, 7.575, 23.27], [4.229, 5.076, 20.292], [2.658, 0.572, 24.74], [0.184, 9.075, 20.182], [1.243, 7.552, 21.201], [3.954, 5.822, 24.366], [4.134, 10.332, 18.855], [6.537, 4.074, 23.264], [9.053, 10.083, 19.592], [10.349, 7.575, 24.794], [5.104, 4.073, 24.791], [2.66, 7.575, 24.742], [4.33, 7.999, 17.701], [1.899, 4.074, 21.102], [9.197, 9.322, 24.361], [2.694, 5.826, 22.785], [0.166, 2.324, 22.972], [5.413, 9.324, 22.974], [6.99, 5.701, 19.074], [9.199, 2.323, 24.362], [3.074, 9.692, 20.582], [1.684, 0.739, 15.994], [5.1, 0.573, 24.793], [3.641, 2.87, 20.701], [7.907, 0.575, 24.726], [10.347, 0.573, 24.79], [2.308, 7.815, 17.177], [0.711, 0.633, 17.794], [7.91, 4.075, 24.739], [3.188, 2.702, 18.829], [6.53, 0.574, 23.261], [7.941, 2.331, 22.778], [7.57, 9.198, 20.525], [0.169, 5.825, 22.977], [10.351, 4.072, 24.792], [9.085, 7.786, 20.694], [1.284, 0.574, 23.268], [9.198, 5.821, 24.364], [3.816, 0.924, 21.083], [5.034, 6.694, 13.13], [6.533, 7.574, 23.26], [1.732, 8.869, 18.968], [2.404, 5.97, 20.558], [1.243, 0.036, 21.042], [3.81, 7.707, 20.453], [2.692, 2.32, 22.787], [8.141, 5.942, 20.68], [5.414, 2.324, 22.973], [7.329, 2.329, 20.617], [6.596, 7.351, 21.093], [1.71, 3.556, 13.097], [9.099, 0.155, 13.835], [10.396, 1.958, 15.777], [8.545, 3.711, 17.339], [6.434, 8.617, 15.242], [8.892, 9.303, 16.195], [10.204, 2.539, 13.449], [6.72, 8.844, 12.566], [6.551, 5.498, 15.193], [8.72, 7.213, 14.642], [6.775, 7.096, 13.977], [9.731, 1.995, 17.786], [9.723, 5.476, 19.462], [9.02, 2.408, 19.696], [3.198, 1.922, 16.355], [7.478, 0.017, 15.422], [5.635, 3.177, 16.897], [1.779, 6.14, 13.535], [2.01, 6.052, 18.518], [2.414, 9.452, 16.141], [0.222, 7.551, 16.759], [3.024, 4.394, 16.997], [2.637, 6.4, 15.725], [8.424, 6.252, 17.04], [5.18, 5.865, 11.075], [10.122, 5.348, 17.515]]}, "structure_after_r2SCAN": {"cell_angstrom": [10.5, 10.5, 30.0], "elements": "O O O O O O O O Si O Si O O O Si O Si O O Si O Si O O Si Si Si O O O Si O O O Si O Si O O O Si O O O O O O O O Si Si Si Si O Si O O O O Si O O Si O Si O Si O O O Si Si Hf O O Hf Hf O O O O Hf O O O O O Hf O Hf O O O O Hf O O Hf O Hf O Hf O O O O O O Hf O O O O Hf Hf Hf O Hf O O Hf O O O Hf O Hf O O O Hf Hf O O Hf O Hf O O O Hf O Hf O O O O O O O La O O O U U O O O U O La O O O La O O La U", "tags": "00101010110110110010100000011110010101010110100010100010111100111010101121212222121221211112112121121212221122221211212211212212212211211112121111111111111111111111111111", "positions_angstrom": [[5.346, 7.885, 5.525], [6.791, 5.822, 5.926], [7.859, 9.986, 10.431], [0.037, 2.566, 6.741], [6.314, 1.012, 14.114], [3.437, 4.273, 8.16], [7.583, 6.105, 11.926], [1.665, 0.792, 5.773], [6.534, 9.425, 11.109], [8.203, 1.945, 10.066], [1.586, 2.216, 6.535], [7.095, 4.389, 9.786], [1.891, 9.82, 10.178], [2.336, 8.826, 7.272], [8.436, 0.517, 9.361], [2.05, 3.332, 10.26], [7.77, 0.373, 6.374], [4.191, 5.452, 5.902], [8.313, 3.651, 11.972], [1.474, 7.513, 7.748], [3.717, 4.52, 11.759], [8.383, 5.905, 6.195], [7.542, 0.557, 7.97], [5.347, 9.317, 7.722], [9.937, 8.491, 5.985], [5.214, 8.133, 8.836], [2.143, 9.734, 5.911], [8.057, 1.208, 16.424], [5.611, 2.346, 19.426], [2.391, 7.594, 11.809], [0.482, 0.054, 10.648], [5.153, 6.782, 7.921], [8.458, 3.424, 8.061], [3.532, 1.842, 11.932], [2.932, 2.97, 8.975], [5.977, 2.576, 11.383], [5.375, 6.476, 6.324], [0.186, 8.528, 14.206], [8.534, 5.994, 7.821], [3.884, 8.097, 9.73], [9.028, 3.075, 6.563], [6.362, 8.669, 18.717], [9.468, 5.192, 10.16], [8.937, 9.77, 6.075], [10.141, 5.29, 12.737], [9.098, 7.178, 5.449], [3.725, 9.862, 5.47], [1.899, 6.135, 6.968], [10.01, 0.151, 9.277], [8.52, 4.809, 8.931], [5.172, 9.296, 17.809], [2.922, 4.879, 6.729], [5.168, 9.394, 6.093], [10.449, 7.977, 7.44], [-0.02, 9.895, 13.325], [0.84, 8.941, 5.206], [6.296, 8.125, 10.031], [0.451, 1.475, 11.354], [10.451, 9.456, 11.756], [2.706, 3.26, 11.802], [6.382, 10.398, 5.66], [2.355, 1.893, 7.922], [2.362, 8.263, 10.385], [4.292, 2.177, 9.49], [7.366, 3.062, 10.793], [8.192, 1.866, 5.866], [4.763, 1.565, 10.932], [2.261, 3.598, 5.938], [1.552, 7.297, 9.326], [8.988, 4.465, 5.711], [8.931, 5.208, 11.75], [9.692, 8.031, 15.441], [3.957, 2.259, 24.136], [0.642, 3.46, 17.824], [2.668, 4.012, 24.506], [5.225, 6.597, 19.14], [1.292, 4.011, 23.036], [0.17, 9.261, 22.74], [7.949, 5.754, 22.546], [7.944, 9.256, 22.545], [5.699, 10.424, 16.756], [3.954, 9.259, 24.137], [1.165, 0.404, 13.783], [5.423, 5.76, 22.738], [5.108, 7.509, 24.557], [7.053, 4.122, 20.989], [2.696, 9.259, 22.554], [6.782, 4.79, 16.909], [5.329, 0.037, 10.902], [4.749, 1.666, 17.655], [0.466, 4.964, 15.642], [7.914, 7.508, 24.498], [6.808, 0.391, 20.94], [4.966, 5.526, 17.404], [1.291, 7.512, 23.038], [4.227, 5.009, 20.033], [2.663, 0.509, 24.508], [0.183, 9.02, 19.945], [1.267, 7.506, 20.957], [3.96, 5.759, 24.134], [4.173, 10.266, 18.635], [6.543, 4.011, 23.031], [9.052, 10.011, 19.314], [10.354, 7.512, 24.561], [5.11, 4.01, 24.559], [2.666, 7.512, 24.51], [4.35, 7.945, 17.501], [1.903, 4.011, 20.868], [9.202, 9.259, 24.129], [2.699, 5.763, 22.553], [0.172, 2.262, 22.74], [5.418, 9.262, 22.741], [7.011, 5.623, 18.849], [9.204, 2.26, 24.13], [3.075, 9.622, 20.38], [1.79, 0.683, 15.745], [5.106, 0.511, 24.561], [3.628, 2.797, 20.494], [7.912, 0.512, 24.494], [10.352, 0.51, 24.558], [2.346, 7.792, 16.989], [0.707, 0.545, 17.479], [7.915, 4.013, 24.507], [3.204, 2.631, 18.606], [6.535, 0.511, 23.029], [7.946, 2.268, 22.546], [7.588, 9.135, 20.299], [0.175, 5.762, 22.745], [10.357, 4.009, 24.56], [9.097, 7.728, 20.466], [1.289, 0.511, 23.036], [9.204, 5.758, 24.132], [3.815, 0.849, 20.858], [5.051, 6.652, 12.941], [6.538, 7.511, 23.028], [1.745, 8.829, 18.738], [2.414, 5.908, 20.348], [1.237, -0.026, 20.807], [3.82, 7.631, 20.222], [2.698, 2.257, 22.554], [8.15, 5.879, 20.469], [5.42, 2.262, 22.74], [7.333, 2.261, 20.408], [6.603, 7.285, 20.852], [1.781, 3.564, 13.064], [9.091, 0.199, 13.648], [10.64, 2.054, 15.566], [8.638, 3.676, 17.056], [6.332, 8.406, 15.185], [8.789, 9.251, 16.007], [10.235, 2.547, 13.322], [6.763, 8.906, 12.591], [6.598, 5.33, 14.954], [8.699, 7.138, 14.488], [6.762, 7.001, 13.848], [9.764, 1.939, 17.47], [9.763, 5.38, 19.333], [8.928, 2.27, 19.329], [3.295, 1.855, 16.131], [7.329, -0.12, 15.083], [5.717, 3.097, 16.738], [1.733, 6.177, 13.534], [1.987, 5.99, 18.278], [2.482, 9.385, 15.893], [0.237, 7.538, 16.565], [3.056, 4.316, 16.783], [2.747, 6.392, 15.546], [8.485, 6.2, 16.86], [5.18, 5.788, 10.9], [10.194, 5.328, 17.381]]}, "run_times": ["melt and quench of 2 cells with the learned potential PET-MAD, 64 runs (170 atoms): 2,102 to 7,234 s each on 4 vCPUs (AMD EPYC, Intel Xeon).", "r²SCAN relaxation, 128 runs (170 atoms): 391 to 4,549 s each on 16 vCPUs (AMD EPYC, Intel Xeon).", "HSE06 single point, 4 runs (170 atoms): 601 to 2,364 s each on 16 vCPUs (AMD EPYC, Intel Xeon)."]}